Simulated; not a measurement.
{"material": "amorphous SiO₂/largely crystalline HfO₂ with an oxide layer of 75% Ga and 25% C", "family": "dipole layers between amorphous silica and largely crystalline hafnia", "design": {"dopant": "C", "codopant": "Ga", "share": 75}, "added_cations_1e14_per_cm2": {"C": 1.81, "Ga": 5.44}, "method": "Learned potentials made this structure. NEP89 quenched the two films, and PET-MAD relaxed them, and then, with every mass set to 25 u, melted the middle of the stack at 5000 K, held it at 3200 K for 4.5 ps, cooled it to 1400 K in 9 ps and then to 100 K, and relaxed it. r²SCAN at 500 eV (PAW, Γ point, dipole correction) then relaxed it for up to 12 steps, towards 0.12 eV/Å. Atoms tagged 0 stayed where the potentials put them, and those tagged 2 moved as one body. The undoped stacks' and crystalline oxides' values were calculated beforehand in the DFT code, with the same PAW files. A threshold shift is the vacuum step of a blank, which is the same stack with a layer of HfO₂, less this stack's. In trials with C alone, no chain of bonds joined the silica to the hafnia in 12 of 16 cells. The shift of such a cell is that of two separate faces with the oxide between them, and not of a bonded gate stack. About half of the carbon was free CO₂.", "check_against_measurements": "This method missed its check: for six elements, differences between mean shifts were 0.32 V off, where 0.25 was allowed and predicting no change gives 0.44. That supports a large change's direction, and not its size. The other quantities are unchecked. No measured shift was compared for C. No measured shift was compared for Ga.", "limits": "There is no silicon channel, gate metal or fixed charge, and the layer was put at the interface by hand. The potentials have no explicit long-range electrostatics. PET-MAD's energies favour large dipoles more than r²SCAN's do, so it probably exaggerates differences between layers. The slab's free faces can set its gap. The melt's height is fixed by an assumed volume for each oxide, which the added thickness mostly repeats.", "note": "This is one small glass. Its step scatters from glass to glass by 0.6 to 1.2 V, depending on the layer, so only the mean of many is a prediction. A state's shares are as the DFT code divides it among the atoms, and another division would give other shares.", "zero_of_the_shifts": "The blank only adds HfO₂ to HfO₂, which should shift nothing, yet its vacuum step lies 0.26 ± 0.05 V from that of the stack with no layer, for an unknown cause. So the zero of these shifts is unsure by about that much, and those from the blank were mostly more negative than the measured ones.", "threshold_shift_of_all_cells_V": {"mean": 0.051, "standard_error": 0.082, "cells": 126, "mean_from_the_stack_with_no_layer": 0.314}, "r2SCAN": {"vacuum_step_hafnia_less_silica_eV": -0.53, "slab_gap_eV": 4.28, "highest_filled_state_shares": {"O": 0.95, "Si": 0.0, "Hf": 0.05, "Ga": 0.0, "C": 0.0}, "lowest_empty_state_shares": {"O": 0.58, "Si": 0.11, "Hf": 0.15, "Ga": 0.15, "C": 0.01}, "threshold_shift_V": -0.736, "largest_force_left_eV_per_angstrom": 0.212, "dopants": {"C": {"effective_coordination_number": 2.49, "oxygen_bond_angstrom": 1.218, "share_of_its_oxygens_on_Si": 0.0, "share_of_its_oxygens_on_Hf": 0.4}, "Ga": {"effective_coordination_number": 4.11, "oxygen_bond_angstrom": 1.862, "share_of_its_oxygens_on_Si": 0.3, "share_of_its_oxygens_on_Hf": 0.61}}, "Si_O_Si_bridges": 45, "oxygens_on_one_Si": 6, "O_O_bonds": 0}, "structure_from_the_learned_potentials": {"cell_angstrom": [10.5, 10.5, 29.0], "elements": "O O Si O O O O O O Si Si O Si Si Si O O O Si O O O Si O O O Si Si O O Si O O O Si O Si O O Si O O O O O Si O Si O Si Si O O Si Si Si O O O O O Si O O O O Si Si O O O O Hf O O Hf Hf O O Hf O O O Hf O O O O O O O O O Hf O O O Hf Hf O O Hf O Hf O O Hf O Hf O Hf O O O Hf O Hf Hf O O O O O Hf Hf O Hf Hf Hf Hf O O O O O O Hf O O O O Hf O O O O Ga Ga O O O Ga O O O O O C Ga O O Ga Ga O C", "tags": "011110111000001011111011111000010110111000100010011000110110111011010101211221211111222112112222112221111222212121111222221121121111112211222222111111111111111111111", "positions_angstrom": [[4.499, 5.243, 8.049], [1.377, 10.404, 12.798], [6.571, 3.688, 11.403], [5.453, 6.569, 15.446], [0.598, 5.24, 15.222], [5.368, 9.921, 7.879], [6.986, 4.815, 12.501], [9.135, 0.59, 9.917], [10.309, 6.484, 10.287], [0.792, 3.009, 8.7], [7.914, 2.068, 6.425], [8.447, 5.785, 8.559], [2.76, 0.124, 5.685], [0.438, 2.083, 5.915], [8.852, 6.874, 9.67], [2.792, 8.955, 5.272], [9.065, 3.332, 16.632], [7.732, 6.718, 10.816], [0.209, 6.201, 11.833], [7.148, 7.353, 13.257], [0.621, 9.365, 10.559], [0.823, 3.657, 5.53], [4.099, 8.3, 10.659], [5.935, 0.897, 9.95], [0.781, 7.584, 12.518], [7.862, 2.75, 11.04], [1.006, 1.523, 12.872], [3.788, 9.513, 8.073], [1.086, 4.467, 7.981], [6.609, 2.054, 5.42], [2.963, 7.455, 6.102], [4.443, 6.822, 10.136], [4.731, 3.863, 5.795], [5.448, 2.734, 12.034], [4.623, 5.26, 9.685], [4.02, 1.155, 5.266], [2.198, 3.759, 11.155], [8.966, 8.46, 9.264], [5.551, 8.97, 11.012], [8.201, 5.135, 7.102], [9.337, 1.757, 5.672], [6.716, 5.608, 6.533], [10.294, 1.904, 11.857], [8.079, 3.522, 7.129], [2.84, 0.066, 7.304], [6.01, 0.874, 8.295], [6.01, 4.504, 10.086], [5.057, 2.26, 5.953], [9.622, 5.495, 6.331], [9.259, 2.067, 10.601], [5.497, 0.083, 11.286], [3.342, 8.028, 7.58], [1.396, 0.926, 5.225], [5.08, 5.308, 6.52], [1.434, 8.986, 11.922], [7.806, 6.201, 12.354], [7.493, 1.018, 7.616], [0.66, 2.016, 14.358], [3.512, 4.489, 10.593], [1.676, 6.366, 6.119], [1.203, 4.898, 11.756], [4.733, 0.13, 13.653], [9.865, 3.053, 9.471], [4.261, 6.503, 5.722], [3.496, 9.422, 9.636], [9.373, 5.843, 12.672], [0.707, 5.04, 6.469], [9.499, 9.568, 10.362], [0.707, 1.94, 7.497], [1.837, 2.798, 9.886], [5.08, 1.998, 7.566], [6.31, 0.028, 12.808], [9.123, 4.766, 22.236], [3.983, 10.384, 18.173], [5.929, 2.333, 19.708], [3.871, 2.179, 23.342], [7.371, 2.18, 23.344], [4.068, 2.686, 18.24], [5.62, 6.128, 23.717], [2.284, 9.216, 18.272], [9.107, 2.258, 19.343], [0.922, 2.164, 17.714], [2.107, 7.538, 19.364], [0.467, 1.171, 19.515], [0.367, 8.902, 21.96], [9.124, 3.324, 23.766], [3.871, 8.902, 21.957], [3.669, 4.543, 13.686], [9.148, 7.506, 19.851], [3.875, 6.18, 21.758], [7.657, 5.872, 15.588], [2.22, 10.332, 20.078], [7.366, 8.9, 21.959], [9.116, 10.014, 22.243], [7.369, 6.182, 21.758], [9.117, 0.88, 23.716], [5.519, 7.588, 19.831], [0.303, 6.249, 19.525], [5.619, 10.018, 22.246], [7.376, 3.652, 21.95], [2.12, 3.321, 23.76], [0.36, 3.188, 15.983], [2.139, 5.088, 20.088], [7.472, 1.093, 19.705], [9.064, 5.025, 20.036], [0.372, 6.182, 21.757], [5.624, 4.768, 22.235], [5.62, 0.883, 23.723], [0.368, 7.425, 23.346], [0.409, 10.008, 18.355], [3.87, 7.426, 23.346], [4.171, 8.031, 17.492], [9.115, 8.57, 23.771], [5.636, 10.292, 20.138], [2.296, 3.725, 18.394], [9.326, 9.498, 16.427], [7.334, 6.326, 19.607], [0.37, 2.178, 23.34], [2.119, 6.126, 23.713], [3.874, 3.65, 21.948], [2.12, 0.879, 23.713], [0.367, 0.931, 21.757], [5.556, 5.098, 20.183], [9.066, 8.963, 18.432], [7.366, 7.426, 23.347], [3.958, 5.149, 18.168], [0.623, 7.217, 15.8], [2.119, 10.013, 22.241], [5.696, 9.049, 18.472], [3.835, 6.416, 19.646], [7.326, 7.758, 18.077], [1.884, 8.857, 16.286], [2.151, 2.326, 19.914], [8.1, 9.755, 14.639], [3.877, 0.931, 21.759], [2.119, 8.569, 23.769], [3.975, 1.248, 19.664], [10.459, 7.312, 17.668], [7.367, 0.932, 21.76], [0.372, 3.651, 21.946], [5.616, 8.573, 23.775], [2.123, 4.765, 22.235], [9.12, 6.128, 23.715], [5.622, 3.326, 23.761], [9.113, 10.265, 20.116], [4.503, 9.308, 14.509], [7.565, 9.08, 13.006], [2.57, 5.004, 14.999], [2.961, 8.404, 11.798], [7.351, 10.298, 18.173], [2.318, 2.549, 12.341], [8.967, 3.887, 18.37], [2.353, 3.778, 16.326], [9.67, 8.166, 14.7], [0.349, 4.69, 18.231], [4.106, 0.347, 12.11], [2.605, 6.814, 15.178], [6.567, 6.235, 15.502], [3.625, 8.238, 15.709], [7.171, 4.695, 18.292], [8.82, 9.337, 11.784], [4.165, 2.895, 13.312], [5.474, 3.898, 18.702], [4.455, 1.493, 14.428], [9.024, 9.142, 15.266]]}, "structure_after_r2SCAN": {"cell_angstrom": [10.5, 10.5, 29.0], "elements": "O O Si O O O O O O Si Si O Si Si Si O O O Si O O O Si O O O Si Si O O Si O O O Si O Si O O Si O O O O O Si O Si O Si Si O O Si Si Si O O O O O Si O O O O Si Si O O O O Hf O O Hf Hf O O Hf O O O Hf O O O O O O O O O Hf O O O Hf Hf O O Hf O Hf O O Hf O Hf O Hf O O O Hf O Hf Hf O O O O O Hf Hf O Hf Hf Hf Hf O O O O O O Hf O O O O Hf O O O O Ga Ga O O O Ga O O O O O C Ga O O Ga Ga O C", "tags": "011110111000001011111011111000010110111000100010011000110110111011010101211221211111222112112222112221111222212121111222221121121111112211222222111111111111111111111", "positions_angstrom": [[4.499, 5.243, 8.049], [1.486, 10.379, 12.787], [6.658, 3.673, 11.383], [6.219, 6.487, 15.825], [1.022, 5.489, 15.106], [5.368, 9.921, 7.879], [7.07, 4.782, 12.499], [9.201, 0.537, 9.995], [10.366, 6.414, 10.283], [0.792, 3.009, 8.7], [7.914, 2.068, 6.425], [8.447, 5.785, 8.559], [2.76, 0.124, 5.685], [0.438, 2.083, 5.915], [8.911, 6.839, 9.685], [2.792, 8.955, 5.272], [9.54, 3.619, 16.579], [7.805, 6.689, 10.842], [0.299, 6.147, 11.829], [7.266, 7.321, 13.302], [0.741, 9.324, 10.541], [0.823, 3.657, 5.53], [4.202, 8.299, 10.653], [6.001, 0.898, 9.937], [0.931, 7.521, 12.478], [7.949, 2.721, 11.071], [1.158, 1.51, 12.858], [3.788, 9.513, 8.073], [1.086, 4.467, 7.981], [6.609, 2.054, 5.42], [2.963, 7.455, 6.102], [4.537, 6.817, 10.132], [4.731, 3.863, 5.795], [5.535, 2.695, 11.959], [4.697, 5.255, 9.677], [4.02, 1.155, 5.266], [2.288, 3.723, 11.124], [9.049, 8.426, 9.294], [5.659, 8.968, 10.977], [8.201, 5.135, 7.102], [9.337, 1.757, 5.672], [6.716, 5.608, 6.533], [10.405, 1.884, 11.883], [8.079, 3.522, 7.129], [2.84, 0.066, 7.304], [6.01, 0.874, 8.295], [6.087, 4.494, 10.066], [5.057, 2.26, 5.953], [9.622, 5.495, 6.331], [9.338, 2.025, 10.649], [5.647, 0.071, 11.284], [3.342, 8.028, 7.58], [1.396, 0.926, 5.225], [5.08, 5.308, 6.52], [1.55, 8.957, 11.911], [7.894, 6.168, 12.376], [7.493, 1.018, 7.616], [0.927, 2.074, 14.339], [3.574, 4.474, 10.54], [1.676, 6.366, 6.119], [1.271, 4.829, 11.747], [5.065, 0.202, 13.67], [9.889, 3.016, 9.494], [4.261, 6.503, 5.722], [3.546, 9.409, 9.644], [9.464, 5.812, 12.68], [0.707, 5.04, 6.469], [9.61, 9.513, 10.398], [0.707, 1.94, 7.497], [1.876, 2.789, 9.85], [5.08, 1.998, 7.566], [6.572, 0.057, 12.734], [9.672, 5.194, 22.111], [4.514, 10.718, 18.042], [6.472, 2.735, 19.561], [4.421, 2.607, 23.216], [7.921, 2.608, 23.218], [4.601, 3.043, 18.104], [6.17, 6.556, 23.591], [2.791, 9.579, 18.169], [9.645, 2.666, 19.277], [1.402, 2.488, 17.628], [2.606, 7.931, 19.273], [0.983, 1.533, 19.411], [0.917, 9.33, 21.835], [9.673, 3.751, 23.64], [4.42, 9.329, 21.832], [3.837, 4.582, 13.457], [9.691, 7.91, 19.734], [4.424, 6.608, 21.632], [8.526, 6.274, 15.667], [2.758, 10.723, 19.941], [7.915, 9.328, 21.833], [9.665, 10.442, 22.118], [7.918, 6.609, 21.632], [9.666, 1.308, 23.59], [6.074, 7.991, 19.743], [0.845, 6.632, 19.412], [6.168, 10.446, 22.121], [7.925, 4.079, 21.824], [2.67, 3.749, 23.634], [0.798, 3.404, 15.886], [2.686, 5.488, 19.952], [8.009, 1.498, 19.587], [9.602, 5.427, 19.917], [0.921, 6.61, 21.631], [6.173, 5.196, 22.109], [6.169, 1.311, 23.597], [0.917, 7.853, 23.221], [0.932, 10.364, 18.226], [4.419, 7.854, 23.221], [4.667, 8.284, 17.512], [9.665, 8.997, 23.645], [6.178, 10.7, 20.008], [2.814, 4.081, 18.272], [9.8, 9.844, 16.279], [7.87, 6.729, 19.492], [0.919, 2.606, 23.215], [2.668, 6.554, 23.587], [4.423, 4.078, 21.822], [2.669, 1.307, 23.588], [0.917, 1.359, 21.631], [6.083, 5.5, 20.04], [9.593, 9.352, 18.318], [7.915, 7.853, 23.222], [4.466, 5.498, 18.041], [1.084, 7.467, 15.694], [2.668, 10.441, 22.116], [6.236, 9.428, 18.375], [4.373, 6.814, 19.489], [7.858, 8.133, 17.958], [2.388, 9.077, 16.196], [2.683, 2.708, 19.786], [8.282, 9.732, 14.701], [4.426, 1.359, 21.634], [2.668, 8.996, 23.644], [4.507, 1.619, 19.524], [10.95, 7.631, 17.54], [7.916, 1.359, 21.634], [0.921, 4.079, 21.82], [6.166, 9.0, 23.65], [2.672, 5.193, 22.109], [9.669, 6.556, 23.589], [6.171, 3.753, 23.636], [9.665, 10.676, 19.989], [5.043, 9.38, 14.554], [7.745, 9.037, 13.074], [2.953, 5.214, 14.854], [3.093, 8.408, 11.82], [7.89, 10.674, 18.074], [2.466, 2.494, 12.274], [9.505, 4.278, 18.287], [2.802, 4.008, 16.198], [10.093, 8.42, 14.618], [0.882, 5.051, 18.124], [4.303, 0.324, 12.185], [3.103, 6.995, 15.119], [7.375, 6.384, 15.749], [4.101, 8.375, 15.74], [7.713, 5.089, 18.184], [9.013, 9.221, 11.846], [4.3, 2.895, 13.268], [5.999, 4.289, 18.562], [4.724, 1.559, 14.428], [9.39, 9.336, 15.21]]}, "run_times": ["melt and quench of 2 cells with the learned potential PET-MAD, 64 runs (165 atoms): 2,053 to 5,381 s each on 4 vCPUs (AMD EPYC, Intel Xeon).", "r²SCAN relaxation, 126 runs (165 atoms): 139 to 1,157 s each on 16 vCPUs (AMD EPYC, Intel Xeon).", "HSE06 single point, 4 runs (165 atoms): 400 to 751 s each on 16 vCPUs (AMD EPYC, Intel Xeon)."]}